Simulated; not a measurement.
{"formula": "Na14Mg2Te9", "space_group": "P-3", "property": "point defect", "of": {"defect": "Na on Mg's site"}, "method": {"name": "r²SCAN+rVV10 supercell at one k-point, searched from several starting structures in PBEsol, corrected for its size, and set against HSE06's band edges", "program": "VASP 6.6.1, with our DFT code for the band edges and the permittivity, and pydefect 0.10.1 for the correction", "known_error": "This sort of defect wasn't checked systematically, but donors' levels deeper than 0.1 eV were 0.4 eV from measured ones on average, and anion vacancies' 0.6 eV, and localised holes were up to 0.8 eV too deep; formation energies were 0.5 eV off for Schottky and Frenkel pairs, nearly all in halides, and a like calculation of neutral oxygen vacancies was 0.8 eV off."}, "notes": ["Charges from +3 to −1 were calculated, in a supercell of 75 atoms whose images lie 15.1 Å apart. There, at one mean-value k-point, away from Γ, VASP relaxed 16 defect structures with PBEsol, and then, with r²SCAN+rVV10, the best at each charge that the defect held. A relaxation stops, often at its first step in the second functional, once it is predicted to gain under 4 meV more in the first or 8 meV in the second, and that gain is counted. One that runs out of steps may have up to 50 meV left. The size correction (after Kumagai and Oba) uses a static permittivity of 6.5 to 6.7 by axis.", "The remaining notes are on the crystal's structure and ground state.", "The gap in r²SCAN+rVV10 is typically 20 to 30% too narrow, by our tests.", "With spin–orbit coupling a gap in r²SCAN+rVV10 is usually too narrow, so it needn't be nearer the real one than the gap without."], "caution": "Some of these results are doubtful; see the notes after them.", "values": {"host_band_gap_eV": 3.03, "stable_charges": [0, -1], "further_charges_may_be_stable": true, "transition_levels": [{"charges": "0/-1", "above_valence_band_eV": 0.99, "below_conduction_band_eV": 2.04, "kind": "hole localised at the defect"}], "formation_energy_with_fermi_level_at_valence_band_top_eV": {"+1": 1.17, "0": 0.88, "-1": 1.86}, "formation_energy_with_fermi_level_in_mid_gap_eV": 0.35, "growth_for_these_energies": {"favours_the_defect": "most", "chemical_potentials_from_elements_at_0_K_eV": {"Na": -1.61, "Mg": -2.04}, "in_equilibrium_with": ["the phases into which the crystal would decompose, in its place", "solid Na₂Te from the Materials Project", "solid Na₆MgTe₄ (structure by analogy)", "solid NaTe₃ from the Materials Project"]}, "opposite_growth": {"chemical_potentials_from_elements_at_0_K_eV": {"Na": -0.59, "Mg": 0.0}, "in_equilibrium_with": ["the phases into which the crystal would decompose, in its place", "elemental Mg", "solid Na₂Te from the Materials Project", "solid Na₆MgTe₄ (structure by analogy)"], "adds_to_formation_energy_eV": 1.02}, "unpaired_electrons": {"0": 1, "-1": 0}, "capture_of_a_carrier": {"charge_before": 0, "captures": "electron", "zero_phonon_line_eV": 2.04, "relaxation_energy_eV": 0.48, "mean_phonon_energy_meV": 20, "huang_rhys_factor": 23.8, "classical_barrier_to_nonradiative_capture_eV": 1.25, "emission_peak_if_radiative_eV": 1.56, "emission_width_at_300_K_eV": 0.38}}, "structure": {"cell": {"a": 8.786, "c": 12.303}, "sites": [["Na", "2c", 0, 0, 0.251], ["Na", "6g", 0.0241, 0.3498, 0.0891], ["Na", "6g", 0.0538, 0.682, 0.4078], ["Mg", "2d", "1/3", "2/3", 0.7422], ["Te", "1a", 0, 0, 0], ["Te", "2d", "1/3", "2/3", 0.9715], ["Te", "6g", 0.0465, 0.6938, 0.6629]], "relaxed_in": "r²SCAN+rVV10", "starting_structure": "a calculated one from the Alexandria database"}, "ground_state": {"method": "r²SCAN+rVV10", "program": "our DFT code", "energy_above_hull_meV_per_atom": 7, "magnetic_order": "none"}, "notes_on_the_results": {"notes": ["Aligned by the mean electrostatic potential, HSE06's valence-band top lies 0.27 eV below r²SCAN+rVV10's, and its conduction-band bottom 0.04 eV above r²SCAN+rVV10's, whose gap is 2.72 eV with the supercell's settings. These values leave out spin–orbit coupling, which narrows the ground state's gap by 0.23 eV. Unless it is said below, a deep level stays put while those edges move, so its depth changes by that edge's shift.", "At the level (0/−1) the hole is localised on a single Te (one with 7 Na neighbours). Its energy is taken from the orbital that it empties, in the distorted cell with that orbital filled, since r²SCAN would spread it out, and moves with the valence-band top from r²SCAN to HSE06. It isn't known whether the defect can turn positive, since no starting structure put a second hole into the first one's distortion.", "At a charge of −1, it has 4 Te at 3.00 to 3.05 Å and 5 Na at 3.59 to 3.66 Å, where Mg had 4 Te at 2.82 Å and 5 Na at 3.71 to 3.73 Å. At a charge of 0 the defect has the localised hole. 77% of its orbital is on one Te. The Te's 7 bonds to Na, of 3.00 to 3.16 Å, lengthen by between 0.15 and 0.20 Å.", "At a charge of +1 it or the atoms near it can rearrange, but the best such structure that was found misses being stable by 0.30 eV where it comes nearest: it has 4 Te at 2.83 to 3.00 Å and 1 Na at 3.18 Å, where Mg had 4 Te at 2.82 Å, and lies 0.7 Å off the site, and one Te atom has moved 1.1 Å off its site, and two Te have formed a bond of 2.85 Å.", "These energies put the crystal 7 meV per atom above its competing phases of other formulas, which is within the functional's error, so it is taken as level with them, which narrows the chemical potentials' range or fixes them.", "At a charge of 0 the defect can capture an electron from the conduction-band bottom, which frees 2.04 eV. The atoms then move, by 3.4 amu^½ Å in mass-weighted distance, and give 0.48 eV to phonons, so the emission peaks at 1.56 eV. Of that relaxation, 0.16 eV is the correction for the cell's size, mostly for the ions' polarisation beyond it. The motion and its forces are only those within the cell. By the forces that set off that motion, the phonons' mean energy is 20 meV, and so the Huang–Rhys factor is 24. That makes the band 0.23 eV wide at half its height in the cold, and 0.38 eV at 300 K. The two states' parabolas cross 1.3 eV up, which is the classical barrier to capture without light. Any error in HSE06's gap passes into these energies. Stiff modes rule the phonons' mean energy, so the Huang–Rhys factor is a lower bound. In our tests in GaN, this method's emission peaks were 0.15 to 0.9 eV too low.", "By this method a hole also traps itself in the perfect crystal, by 0.22 eV, so no more than the rest of its depth binds it to the defect.", "With the Fermi level less than 1.16 eV below the conduction-band bottom its energy is below zero, so it would form until it had pushed the Fermi level back.", "Only the nearest neighbours are listed, so longer bonds may be left out. HSE06 often makes so wide a gap too narrow, by a few tenths of an eV or, in the widest, by over 2 eV, so levels may lie further from one edge or both than is given, and one just inside the true gap may be missed. The edges' error also passes into the formation energies of charged states, and of those with a shallow or localised carrier.", "The remaining notes are on the crystal's structure and ground state.", "The ground state's band edges weren't searched for again with spin–orbit coupling, so its gap with that may be too wide."]}, "run_times": {"this_property": ["Our DFT code, r²SCAN single point (25 atoms, 18 k-points): 22 s on 4 vCPUs (Intel Xeon).", "Our DFT code, r²SCAN single point (25 atoms, 48 k-points): 14 s on 16 vCPUs (Intel Xeon).", "Our DFT code, r²SCAN single point with band energies, 3 runs (25 atoms): from 15 s (24 k-points, bands at 4 k-points) to 28 s (18 k-points, bands at 37 k-points) on 16 vCPUs (Intel Xeon), summing to 67 s.", "Our DFT code, HSE06 single point with band energies (25 atoms, 18 k-points, bands at 2 k-points): 3.5 min on 32 vCPUs (Intel Xeon).", "Our DFT code, r²SCAN DFPT Γ-point phonons, permittivity and Born charges with their ground state (25 atoms, 18 k-points, further k-points of its own for the field's response): 3.1 min on 16 vCPUs (Intel Xeon).", "pydefect, finite-size charge corrections, 22 runs: 1 to 3 s each on 4 vCPUs, summing to 52 s.", "Its runs, timed or not, include those on the perfect crystal, and any on an element, but not those behind its hull of competing phases."]}}